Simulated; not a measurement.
{"formula": "Fr2PuO3", "space_group": "Cmc2_1", "property": "magnetic ground state among collinear orders", "method": {"name": "r²SCAN+rVV10", "program": "dft", "known_error": "On compounds of Ce, Yb and the actinides in our tests, it told rightly whether a magnet has a net moment or is an antiferromagnet in 29 of 41, and gave moments to 30 of 43 that have no magnetic order."}, "notes": ["The moments are spins alone, and a site's is that within a sphere whose radius is about 0.4 of its atom's shortest bond.", "A label such as O1 counts that element's sites, in the structure's order.", "The values with spin–orbit coupling rest on a further run, with no atom moved and the spins started along c. All the others leave it out. A small change in an actinide's spin doesn't show that the coupling matters little.", "Nearly all the compounds of Fr from which the hull is built are copies of like elements' compounds, so a missing competing phase is likelier than usual.", "A partly filled 5f shell has several states in r²SCAN, and a calculation can end in one that is up to 0.1 eV per atom above the lowest, with another gap and another ranking of the magnetic orders.", "The moments on plutonium are the spins alone, without the orbital moment, which opposes the spin and is usually as large or larger. The real moments on plutonium, and their order, may be quite different, or they may vanish.", "r²SCAN puts the filled 5f levels of plutonium too high and the empty ones too low, so the real gap may be much wider than r²SCAN's, as it was by 1.5 to 2 eV in our tests of three dioxides."], "caution": "Some of these results are doubtful; see the notes after them.", "values": {"magnetic_order": "antiferromagnetic", "kind_of_order_is_decided_in_this_method": true, "net_moment_μB_per_formula_unit": 0.0, "site_moments_μB": {"Pu": [3.21, -3.21], "O1": [0.06, -0.06]}, "with_spin_orbit": {"sizes_of_spin_moments_μB": {"Pu": 3.05}}, "without_it_on_the_same_k_points": {"sizes_of_spin_moments_μB": {"Pu": 3.21}}, "list_of_orders_from_another_structure_or_filling": [{"order": "spins opposed in none of the Pu–Pu pairs at 3.50 Å and half at 6.98 Å", "energy_meV_per_magnetic_atom": -44}, {"order": "spins opposed in half of the Pu–Pu pairs at 3.50 Å and half at 6.98 Å", "energy_meV_per_magnetic_atom": -38}, {"order": "parallel spins", "energy_meV_per_magnetic_atom": 0}, {"order": "spins opposed in none of the Pu–Pu pairs at 3.50 Å and all at 6.98 Å", "energy_meV_per_magnetic_atom": 0.2}, {"order": "spins opposed in all of the Pu–Pu pairs at 3.50 Å and half at 6.98 Å", "energy_meV_per_magnetic_atom": 2.4}, {"order": "the ground state's order (spins opposed in all of the Pu–Pu pairs at 3.50 Å and none at 6.98 Å)", "energy_meV_per_magnetic_atom": 2.9}]}, "structure": {"cell": {"a": 11.679, "b": 7.7, "c": 6.484}, "sites": [["Fr", "8b", 0.1653, 0.1423, 0], ["Pu", "4a", 0, 0.4168, 0.475], ["O", "4a", 0, 0.1556, 0.4339], ["O", "8b", 0.1183, 0.4889, 0.7327]], "relaxed_in": "r²SCAN+rVV10", "starting_structure": "a guess, made by putting other elements into another crystal's structure, with its cell estimated from like compounds, by learned potentials and a fit to DFT's volumes"}, "ground_state": {"method": "r²SCAN+rVV10", "program": "dft", "energy_above_hull_meV_per_atom": 0}, "notes_on_the_results": {"notes": ["By their coarse meshes of k-points, the list's energies can be several meV off.", "Spins are opposed in all of the Pu–Pu pairs at 3.49 Å. The spins form alternating (001) layers, 3.2 Å apart.", "This is the lowest state found from nine collinear starts. The list's distances and energies, per Pu, are from rougher runs with fewer k-points, on the structure to which parallel spins first relaxed. With the two compared states relaxed and with the full k-points, this state lies 7.4 meV per Pu below parallel spins. The order that is lowest in the list ends 7.4 meV per Pu above this one. The list leaves out further states, from +2.6 up.", "Parallel spins gain 53 meV per Pu by a distortion that changes the crystal's symmetry, to which an opposed order led, and the comparison allows for that. Much of that gain may come from another filling of the f orbitals, and not from the atoms' moves.", "A distortion to a lower symmetry strains the crystal by up to 0.4% and shifts atoms by up to 0.04 Å, which is averaged out in the structure that is given. Before that averaging, Pu has 5 O at 2.03 to 2.27 Å.", "The list is from before parallel spins gained 53 meV per Pu, so its differences hold much of that gain, and aren't couplings of the spins."]}}